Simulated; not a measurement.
{"formula": "K2S", "space_group": "Fm-3m", "property": "relaxed structure and ground state", "method": {"name": "r²SCAN", "program": "VASP 6.6.1", "in_general": "The crystal is relaxed with density functional theory in VASP, a plane-wave PAW code, using r²SCAN, a meta-GGA functional, with spin. DFT starts from a learned potential's guess (PET-MAD or PET-OMat) where that lies near the starting structure, and from the starting structure too where the guess goes far. A few collinear magnetic orders are tried wherever a moment survives, and the relaxation keeps the starting symmetry unless such an order lowers it. All this is at 0 K, for perfectly ordered crystals, without zero-point energy, spin–orbit coupling, a Hubbard U or long-range dispersion forces. VASP gives the energies, forces and stresses, and our own optimiser moves the atoms and the cell, with the stress corrected for the finite cutoff."}, "values": {"volume_Å3_per_atom": 33.78, "density_g_per_cm3": 1.81, "formation_energy_eV_per_atom": -1.269, "cohesive_energy_eV_per_atom": 2.81, "band_gap_eV": 2.77, "least_direct_gap_eV": 2.96, "magnetic_order": "none"}, "structure": {"cell": {"a": 7.401}, "sites": [["K", "8c", 0.25, 0.25, 0.25], ["S", "4a", 0, 0, 0]], "relaxed_in": "r²SCAN", "starting_structure": "a measured one from the Crystallography Open Database", "before_relaxation": {"space_group": "Fm-3m", "cell": {"a": 7.391}, "sites": [["K", "8c", 0.25, 0.25, 0.25], ["S", "4a", 0, 0, 0]]}}, "measured": ["Measured at an unlisted temperature: a = 7.391 Å (Zintl et al., Zeitschrift für Elektrochemie und angewandte physikalische Chemie 40, 588, 1934; COD 1011375). Cells that old were often given in kX units, and so may be 0.2% too short. The relaxed volume is 0.4% larger."], "notes_on_the_results": {"notes": ["Relaxed K₂S: space group Fm-3m, 3 atoms in the primitive cell, 33.78 Å³ per atom, 1.81 g/cm³", "Neighbours: K has 4 S at 3.20 Å [KS₄ tetrahedron]. S has 8 K at 3.20 Å [SK₈ cube]. The shortest K–K distance is 3.70 Å.", "Formation energy: −1.269 eV per atom, from bcc K (space group Im-3m) and orthorhombic S₈ (space group Fddd).", "Cohesive energy: 2.81 eV per atom, from free atoms. The elements' own are K 0.85, S 2.93.", "Magnetism: no moments survive from a start with parallel spins.", "Band gap (r²SCAN): 2.77 eV, indirect, from X to Γ. The least direct gap is 2.96 eV, at Γ."]}, "run_times": {"this_calculation": ["VASP, r²SCAN single point, 2 runs (3 atoms): 30 s (6×6×6 k-mesh) and 33 s (4×4×4 k-mesh, spin-polarised, light settings) on 4 vCPUs (AMD EPYC).", "The learned potential PET-OMat, finite-difference Hessian to precondition DFT's relaxation (3 atoms): 14 s on 4 vCPUs (Intel Xeon).", "VASP, r²SCAN relaxation (3 atoms, 4×4×4 k-mesh, 3 steps): 53 s on 4 vCPUs (AMD EPYC).", "VASP, r²SCAN single point with band energies (3 atoms, 5×5×5 k-mesh, bands at 34 k-points): 44 s on 4 vCPUs (AMD EPYC).", "Together these used 12 vCPU-minutes."]}}